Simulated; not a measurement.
{"formula": "NH4BAsO4F", "space_group": "Cc", "property": "Bader charges", "method": {"name": "r²SCAN+rVV10, with Bader's analysis of the density", "program": "our DFT code", "known_error": "In our tests on over 100 crystals, our DFT code's and VASP's mean charges of an element differed by 0.01 e in the median, and by about 0.3 e at most, in perchlorates, where our DFT code's match a calculation with all the electrons."}, "notes": ["Sites are numbered by element in the order of the structure's list, and are given only where an element's atoms differ by 0.05 e or more.", "A Bader charge is not an oxidation state: in a salt it's usually smaller, and in an alloy it also counts how the atoms share the space.", "Our own script averages the atoms' charges, and gives any maximum of the density on a bond between two like atoms of a non-metal or metalloid to those atoms.", "The remaining notes are on the crystal's structure and ground state.", "The gap in r²SCAN+rVV10 is typically 20 to 30% too narrow, by our tests."], "values": {"mean_charges_e": {"N": -1.16, "H": 0.5, "B": 2.46, "As": 2.86, "O": -1.33, "F": -0.86}, "charges_of_unlike_sites_e": {"O1": -1.37, "O2": -1.36, "O3": -1.39, "O4": -1.21}, "mean_basin_volumes_Å3": {"N": 14.1, "H": 2.6, "B": 1.1, "As": 7.7, "O": 15.3, "F": 15.1}}, "structure": {"cell": {"a": 4.404, "b": 8.079, "c": 12.468, "beta": 90.15}, "sites": [["N", "4a", 0, 0.1487, 0], ["H", "4a", 0.0365, 0.1545, 0.0807], ["H", "4a", 0.1773, 0.0856, -0.0357], ["H", "4a", 0.302, 0.4137, 0.4836], ["H", "4a", 0.487, 0.2334, 0.468], ["B", "4a", 0.1101, 0.16, 0.6948], ["As", "4a", 0.103, 0.4826, 0.7777], ["O", "4a", 0.2764, 0.3104, 0.7271], ["O", "4a", 0.3341, 0.0264, 0.6831], ["O", "4a", 0.3821, 0.3714, 0.2774], ["O", "4a", 0.4837, 0.0305, 0.4025], ["F", "4a", 0.4752, 0.3223, 0.0936]], "relaxed_in": "r²SCAN+rVV10", "starting_structure": "a measured one from the Crystallography Open Database"}, "ground_state": {"method": "r²SCAN+rVV10", "program": "our DFT code", "energy_above_hull_meV_per_atom": 19, "magnetic_order": "none"}, "run_times": {"this_property": ["Our DFT code, r²SCAN+rVV10 single point with Bader charges (24 atoms, 192 k-points): 19 s on 16 vCPUs (AMD EPYC)."]}}